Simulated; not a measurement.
{"formula": "Yb2Ni12P7", "space_group": "P-6", "property": "plasma frequency and Fermi velocity", "method": {"name": "r²SCAN", "program": "The DFT code and BoltzTraP2 26.3.1", "known_error": "In our tests on 28 metals, its plasma frequencies missed the measured ones by 13% in the median and were mostly too high, most of all in the magnets Fe and FeSn, at 1.7 and 2.6 times the measured."}, "notes": ["BoltzTraP2 interpolated the bands from 260 irreducible k-points. The sums over the Fermi surface are at 300 K, without spin–orbit coupling. The plasma frequency is Drude's, unscreened. All electrons are taken to have one mean free path λ, which isn't calculated. Correlations that make electrons heavier are left out.", "The remaining notes are on the crystal's structure and ground state.", "r²SCAN binds trivalent Yb too weakly, by about 0.6 eV for each Yb atom beyond its usual error, and divalent YbCl₂ by 0.4, in our tests against measurement. It also puts Yb's filled 4f levels too high, which narrows the gap of a compound of divalent Yb or closes it."], "values": {"plasma_frequency_eV": 2.2, "rms_fermi_velocity_1e5_m_per_s": 1.69, "resistivity_times_mean_free_path_1e-16_ohm_m2": 18.7, "lowest_plasma_frequency_eV": 1.7, "highest_plasma_frequency_eV": 2.95, "resistivity_times_mean_free_path_along_best_axis_1e-16_ohm_m2": 11.2, "resistivity_times_mean_free_path_along_worst_axis_1e-16_ohm_m2": 28.1}, "structure": {"cell": {"a": 8.985, "c": 3.629}, "sites": [["Yb", "1a", 0, 0, 0], ["Yb", "1d", "1/3", "2/3", 0.5], ["Ni", "3j", 0.0981, 0.3921, 0], ["Ni", "3j", 0.3925, 0.2136, 0], ["Ni", "3k", 0.0483, 0.7636, 0.5], ["Ni", "3k", 0.544, 0.1187, 0.5], ["P", "1e", "2/3", "1/3", 0], ["P", "3j", 0.0773, 0.6292, 0], ["P", "3k", 0.2604, 0.0395, 0.5]], "relaxed_in": "r²SCAN", "starting_structure": "a calculated one from the Materials Project"}, "ground_state": {"method": "r²SCAN", "program": "dft", "energy_above_hull_meV_per_atom": 0, "magnetic_order": "none"}, "notes_on_the_results": {"notes": ["The plasma frequency is 1.70 eV in the ab plane and 2.95 along c, with a root mean square of 2.20. On their own k-mesh, these sums have 0.78 states per eV and atom at the Fermi level.", "The resistivity times λ is 28.1 × 10⁻¹⁶ Ω m² in the ab plane and 11.2 along c, with a harmonic mean of 18.7."]}, "run_times": {"this_property": ["r²SCAN single point with band energies, 5 runs (21 atoms, 275 k-points): from 20 s (bands at 42 k-points) to 87 s (bands at 320 k-points) on 16 vCPUs (AMD EPYC), summing to 4.5 min.", "BoltzTraP2, band interpolation and Boltzmann transport, 3 runs (21 atoms): from 5 s (21 bands, 260 irreducible k-points) to 6 s (20 bands, 120 irreducible k-points) on 4 vCPUs (AMD EPYC), summing to 17 s.", "Together these used 73 vCPU-minutes."]}}